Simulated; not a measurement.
{"material": "amorphous Sn₅₀In₂₅Zn₂₅ oxide", "family": "amorphous oxide semiconductors", "design": {"base": "Sn", "second": "Zn", "second_percent": 25, "third": "In", "third_percent": 25, "fourth": null, "fourth_percent": 0}, "nominal_atomic_percent": {"In": 9.52, "O": 61.9, "Sn": 19.05, "Zn": 9.52}, "method": "One cell of this glass, which learned potentials quenched from the melt and DFT then relaxed. One cell's values scatter about the glass's. Springs kept the hot anions from pairing. So fast a quench leaves more disorder than a real glass has, and the composition may really crystallise or unmix. VASP then calculated the cells in r²SCAN+rVV10 at one k-point, without spin. A cell counts as relaxed if no force is over 0.15 eV/Å. A learned potential proposes how the ions follow a strain or a field, and directions in which it slides are pinned. That can leave one cell's modulus a fifth too high. The moduli are Voigt's averages, an upper bound. Neighbours are counted within 1.32 times the cation's usual distance to its three nearest anions, and their means are over the cations. The mean bond length averages each kind of bond's median. The formation energy is from the elements' crystals and molecules, whose runs had their own cutoff and k-meshes, with no correction. The electrons' responses are plain r²SCAN's. ε∞ is from our DFT code, by perturbation theory on a 3×3×3 mesh, with the cells as VASP had relaxed them. The ions' part of κ is VASP's, with Born charges from a finite field at one k-point. The spectrum is VASP's, of independent electrons on a 3×3×3 mesh, with the empty bands raised by HSE06's shift. Tauc's line is fitted where α is 30,000 to 200,000 per cm, and no gap is given where it ends well below the cells' lowest transitions. The index is at 633 nm, from our DFT code's ε∞, with that spectrum's dispersion.", "check_against_measurements": {"summary": "Against measurements on dense films and bulk glasses of oxides and oxynitrides, this method's mean error, and its root-mean-square error in a change, were: density 1% low and 5% (45 cases); Young's modulus 18% low and 21% (29 cases); index 1% high and 3% (34 cases); dielectric constant κ 3% low and 37% (76 cases); Tauc gap 13% low and 23% (31 cases, and 1 with no value). Over amorphous materials of all sorts, they were 1% high and 2% for 50 bond lengths, and 1% high and 13% for 53 coordination numbers. No formation energy or thermal conductivity was compared. Those cases had ε∞ from VASP's finite field at one k-point, so the index and κ with our DFT code's ε∞ haven't been compared with measurements.", "properties": {"density": {"bar": "met", "least_change_taken_as_resolved": "12%"}, "Young's modulus": {"bar": "missed, with an error in a change of 21% (23% among films), against a bar of 11% and 64% for predicting no change", "least_change_taken_as_resolved": "26%"}, "refractive index": {"bar": "missed, with an error in a change of 4.1% among films, against a bar of 3.5% and 19% for predicting no change", "least_change_taken_as_resolved": "7%"}, "dielectric constant κ": {"bar": "missed, with an error in a change of 37% (45% among films), against a bar of 15% and 90% for predicting no change", "least_change_taken_as_resolved": "57%"}, "mean bond length": {"bar": "missed, with an error in a change of 2.7% among films, against a bar of 2% and 22% for predicting no change", "least_change_taken_as_resolved": "4%"}, "mean coordination number": {"bar": "missed, with an error in a change of 13% (15% among films), against a bar of 10% and 69% for predicting no change", "least_change_taken_as_resolved": "17%"}}}, "atoms_in_the_cell": {"In": 10, "O": 62, "Sn": 19, "Zn": 9}, "density_g_per_cm3": 6.457, "youngs_modulus_gpa": 100.408, "mean_coordination": 5.395, "mean_bond_length_angstrom": 2.082, "formation_energy_ev_per_atom": -1.716, "static_dielectric_constant": 16.666, "refractive_index": 2.156, "tauc_gap_ev": 2.14, "bulk_modulus_gpa": 95.712, "shear_modulus_gpa": 37.886, "electronic_dielectric_constant": 4.358, "hse06_gap_between_levels_at_gamma_ev": 2.046, "failures": [], "structure_from_the_learned_potential": {"cubic_cell_side_angstrom": 10.864, "positions_angstrom": {"In": [[5.743, 2.042, 4.472], [6.107, 3.984, 9.787], [0.354, 2.75, 5.871], [2.122, 1.923, 9.898], [4.278, 1.167, 7.673], [8.642, 0.043, 5.966], [0.42, 4.677, 9.369], [1.129, 9.268, 4.79], [4.822, 1.421, 1.412], [1.277, 3.141, 1.914]], "O": [[1.502, 4.66, 5.99], [10.394, 10.03, 7.014], [3.6, 0.18, 3.241], [3.651, 8.098, 8.893], [8.413, 7.197, 1.236], [2.878, 0.145, 8.919], [3.714, 5.819, 3.234], [8.097, 1.429, 2.65], [6.6, 2.835, 0.58], [1.584, 3.707, 10.785], [9.499, 8.871, 9.94], [8.222, 8.976, 6.412], [3.607, 6.518, 6.369], [4.572, 4.836, 0.271], [4.809, 2.88, 2.836], [5.368, 7.699, 10.7], [6.351, 5.452, 3.439], [2.286, 6.892, 0.342], [9.147, 10.035, 1.827], [2.358, 9.491, 6.493], [10.489, 1.855, 1.62], [6.907, 0.208, 4.684], [7.364, 5.815, 10.065], [2.233, 5.81, 8.575], [1.214, 5.051, 2.861], [6.828, 9.792, 10.456], [10.749, 3.395, 7.86], [5.961, 2.295, 8.374], [3.494, 9.404, 0.666], [2.593, 1.466, 1.066], [9.706, 4.18, 5.252], [2.445, 8.552, 3.183], [7.781, 4.111, 8.218], [0.292, 0.922, 9.29], [1.657, 2.675, 3.966], [4.307, 1.336, 5.683], [8.546, 1.14, 10.376], [10.005, 9.458, 4.192], [5.13, 8.118, 4.688], [10.427, 6.31, 10.204], [6.797, 6.244, 5.997], [9.845, 1.371, 4.931], [7.215, 3.281, 5.136], [4.314, 4.235, 5.475], [5.539, 10.359, 8.201], [0.854, 8.451, 8.634], [7.552, 7.858, 8.512], [4.986, 5.32, 8.483], [9.501, 3.682, 10.474], [0.219, 7.573, 1.887], [7.504, 8.544, 3.445], [5.607, 10.385, 1.992], [9.54, 6.466, 7.332], [8.74, 4.291, 2.18], [8.245, 1.159, 7.716], [0.916, 7.428, 5.858], [1.097, 0.048, 3.356], [5.015, 0.81, 10.339], [3.119, 2.918, 8.238], [1.555, 1.136, 6.357], [9.346, 6.477, 4.177], [0.786, 9.877, 0.489]], "Sn": [[3.947, 6.393, 10.025], [7.47, 5.98, 7.879], [8.564, 2.6, 1.038], [2.088, 6.742, 2.346], [1.218, 10.671, 7.823], [7.391, 7.867, 10.534], [6.873, 0.64, 9.29], [2.271, 10.393, 1.793], [7.321, 10.409, 2.792], [3.367, 4.643, 7.251], [9.344, 8.045, 2.824], [0.495, 7.988, 10.682], [10.068, 0.575, 3.123], [2.361, 7.678, 7.405], [4.669, 9.602, 9.974], [10.638, 5.848, 5.704], [8.134, 4.728, 4.034], [9.494, 8.449, 7.906], [5.012, 6.126, 4.874]], "Zn": [[6.934, 8.247, 5.323], [5.159, 4.677, 2.085], [9.598, 2.258, 8.908], [2.673, 1.152, 4.658], [4.495, 9.376, 3.475], [7.36, 2.798, 6.958], [9.971, 10.697, 10.716], [2.621, 4.34, 4.27], [8.974, 5.447, 0.443]]}}, "structure_relaxed_by_dft": {"cubic_cell_side_angstrom": 10.862, "positions_angstrom": {"In": [[5.742, 2.037, 4.462], [6.115, 3.968, 9.792], [0.356, 2.75, 5.871], [2.108, 1.933, 9.889], [4.271, 1.164, 7.665], [8.656, 0.032, 5.961], [0.405, 4.685, 9.364], [1.14, 9.272, 4.795], [4.807, 1.416, 1.418], [1.266, 3.15, 1.908]], "O": [[1.511, 4.656, 5.996], [10.392, 10.004, 7.016], [3.61, 0.195, 3.222], [3.689, 8.097, 8.876], [8.412, 7.204, 1.242], [2.875, 0.153, 8.923], [3.72, 5.823, 3.211], [8.088, 1.433, 2.655], [6.59, 2.859, 0.621], [1.575, 3.719, 10.781], [9.506, 8.881, 9.921], [8.195, 8.981, 6.432], [3.622, 6.521, 6.36], [4.557, 4.815, 0.247], [4.79, 2.881, 2.84], [5.354, 7.69, 10.731], [6.354, 5.446, 3.421], [2.29, 6.892, 0.34], [9.149, 10.034, 1.834], [2.373, 9.497, 6.496], [10.483, 1.851, 1.617], [6.907, 0.201, 4.683], [7.35, 5.801, 10.081], [2.261, 5.809, 8.581], [1.202, 5.059, 2.869], [6.833, 9.778, 10.445], [10.766, 3.378, 7.868], [5.966, 2.29, 8.377], [3.484, 9.404, 0.663], [2.582, 1.475, 1.059], [9.7, 4.179, 5.265], [2.447, 8.553, 3.182], [7.797, 4.105, 8.212], [0.283, 0.912, 9.292], [1.643, 2.679, 3.963], [4.303, 1.347, 5.678], [8.522, 1.148, 10.388], [10.004, 9.461, 4.206], [5.11, 8.121, 4.681], [10.423, 6.32, 10.2], [6.799, 6.231, 5.972], [9.843, 1.379, 4.932], [7.212, 3.275, 5.132], [4.321, 4.236, 5.461], [5.531, 10.35, 8.194], [0.887, 8.452, 8.64], [7.536, 7.837, 8.523], [5.034, 5.339, 8.456], [9.499, 3.685, 10.479], [0.22, 7.579, 1.887], [7.501, 8.542, 3.45], [5.61, 10.362, 1.972], [9.535, 6.458, 7.331], [8.754, 4.287, 2.199], [8.251, 1.138, 7.718], [0.932, 7.425, 5.852], [1.098, 0.051, 3.364], [5.024, 0.809, 10.344], [3.141, 2.931, 8.247], [1.55, 1.127, 6.361], [9.358, 6.479, 4.176], [0.777, 9.881, 0.502]], "Sn": [[3.95, 6.39, 10.018], [7.399, 5.966, 7.881], [8.559, 2.607, 1.047], [2.085, 6.745, 2.344], [1.212, 10.654, 7.831], [7.37, 7.847, 10.545], [6.872, 0.626, 9.279], [2.262, 10.404, 1.789], [7.319, 10.405, 2.788], [3.376, 4.643, 7.237], [9.344, 8.047, 2.83], [0.5, 7.996, 10.677], [10.067, 0.581, 3.127], [2.383, 7.681, 7.4], [4.665, 9.602, 9.972], [10.641, 5.848, 5.707], [8.132, 4.739, 4.047], [9.473, 8.429, 7.906], [5.012, 6.128, 4.85]], "Zn": [[6.902, 8.279, 5.33], [5.166, 4.662, 2.063], [9.588, 2.25, 8.908], [2.673, 1.157, 4.648], [4.494, 9.362, 3.437], [7.359, 2.787, 6.955], [9.965, 10.707, 10.713], [2.631, 4.337, 4.255], [8.976, 5.448, 0.457]]}}, "run_times": ["r²SCAN response to a field in our DFT code, 4 runs (97 to 102 atoms): 27 to 37 s each on one H100."]}